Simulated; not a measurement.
{"formula": "Sn2TeS3", "space_group": "C2/m", "property": "point defect", "of": {"defect": "F on Te's site"}, "method": {"name": "HSE06 supercell at one k-point, with the atoms held where r²SCAN+rVV10 left them after a search in PBEsol, and corrected for its size", "program": "VASP 6.6.1, with our DFT code for the band gap and the permittivities, and pydefect 0.10.1 for the correction"}, "notes": ["Charges from +1 to −1 were calculated, in a supercell of 48 atoms whose images lie 11.8 Å apart. There, at one mean-value k-point, away from Γ, VASP relaxed ten defect structures with PBEsol, and then, with r²SCAN+rVV10, the best at each charge that the defect held. A relaxation stops, often at its first step in the second functional, once it is predicted to gain under 4 meV more in the first or 8 meV in the second, and that gain is counted. One that runs out of steps may have up to 50 meV left. The size correction (after Kumagai and Oba) uses a static permittivity of 8 to 20 by axis.", "Only the nearest neighbours are listed, so longer bonds may be left out.", "A shallow level's depth isn't the hybrid's own, since the model takes its mass and permittivity from the study in r²SCAN.", "The remaining notes are on the crystal's structure and ground state.", "Without spin–orbit coupling, a narrow gap in r²SCAN+rVV10 of a compound of Sb, Te, Hg or Tl can be too wide as well as too narrow."], "caution": "Some of these results are doubtful; see the notes after them.", "values": {"host_band_gap_eV": 1.06, "stable_charges": [1, 0], "further_charges_may_be_stable": true, "transition_levels": [{"charges": "+1/0", "above_valence_band_eV": 1.03, "below_conduction_band_eV": 0.03, "kind": "shallow donor"}]}, "structure": {"cell": {"a": 12.514, "b": 7.539, "c": 9.026, "beta": 133.59}, "sites": [["Sn", "4g", 0, 0.2456, 0], ["Sn", "4i", 0.2509, 0, 0.4963], ["Te", "4i", 0.4339, 0, 0.1658], ["S", "4i", 0.0287, 0, 0.8306], ["S", "8j", 0.2196, 0.2469, 0.6673]], "relaxed_in": "r²SCAN+rVV10", "starting_structure": "a calculated one from the Open Quantum Materials Database"}, "ground_state": {"method": "r²SCAN+rVV10", "program": "our DFT code", "energy_above_hull_meV_per_atom": 40, "magnetic_order": "none"}, "notes_on_the_results": {"notes": ["VASP then ran HSE06 on two of the defect's structures and on the perfect cell, with the atoms held. Those are the states that were stable in r²SCAN or might become so, and the hybrid hasn't tested any other charge. The valence-band top is the perfect cell's highest level, moved by r²SCAN's step from its k-point to the true top, and the gap of 1.1 eV is HSE06's by our DFT code. These values leave out spin–orbit coupling, which hardly changes the ground state's gap.", "As the Fermi level rises through the gap, the defect's charge goes from +1 to 0. (+1/0) is shallow: no deeper state of its electron was found, and a hydrogen-like model with a calculated band mass of 0.44 free-electron masses binds it by roughly 0.028 eV. No negative state was found to be stable in the gap.", "Counting from the valence-band top, the study from r²SCAN+rVV10's energies, in the same gap, has (+1/0) shallow, about 0.028 eV from the conduction-band bottom by a hydrogen-like model.", "At a charge of +1, it has 3 Sn at 2.29 to 2.54 Å, where Te had 3 Sn at 2.88 Å, and lies 1.2 Å off the site.", "In HSE06 some of the charge is in a band at a charge of 0, so that state is left out.", "At a charge of −1 the extra electrons spread widely from each of the search's usual starting structures that settled in PBEsol, whose conduction band lies too low. So four distorted starting structures were relaxed again at a k-point where that band lies 0.64 eV higher. None gave a settled structure with those electrons localised in the gap. A DX centre isn't ruled out.", "These further numbers aren't settled. A state at a charge of 0 isn't counted, since some of the charge is in a band. If it is counted, then by HSE06's own states, at +1 and 0, (+1/0) lies 0.11 eV below the conduction-band bottom. The energy of so spread an electron depends on the cell. At its one k-point, the perfect crystal's lowest empty level lies 0.05 eV above the conduction-band bottom, and the electron gains up to 0.11 eV by exchange with itself.", "The remaining notes are on the crystal's structure and ground state.", "The crystal's relaxation moved far from the starting structure.", "The crystal's relaxation began in space group P-1 with 12 atoms in the primitive cell, and ended within 0.03 Å of the higher symmetry of space group C2/m."], "on_the_method": {"known_error": "Twenty donors' levels were 0.13 eV from measured ones on average, but the eight deeper than 0.1 eV were 0.3 off and the worst 1.2."}}, "run_times": {"this_property": ["Our DFT code, r²SCAN single point (12 atoms, 36 k-points): 10 s on 4 vCPUs (AMD EPYC).", "Our DFT code, r²SCAN single point (12 atoms, 5×5×5 k-mesh): 8 s on 16 vCPUs (AMD EPYC).", "Our DFT code, r²SCAN single point with band energies, 2 runs (12 atoms, 80 k-points): 12 s (bands at 53 k-points) and 18 s (bands at 247 k-points) on 16 vCPUs (AMD EPYC).", "Our DFT code, r²SCAN single point with band energies (12 atoms, 4×4×4 k-mesh, bands at 4 k-points): 14 s on 4 vCPUs (AMD EPYC).", "Our DFT code, HSE06 single point with band energies (12 atoms, 4×4×4 k-mesh, bands at 4 k-points): 2.6 min on 32 vCPUs (Intel Xeon).", "Our DFT code, r²SCAN DFPT Γ-point phonons, permittivity and Born charges with their ground state (12 atoms, 80 k-points, further k-points of its own for the field's response): 73 s on 16 vCPUs (AMD EPYC).", "pydefect, finite-size charge corrections, 10 runs: 2 to 3 s each on 4 vCPUs, summing to 22 s.", "Its runs, timed or not, include those on the perfect crystal, and the semilocal search for the defect's structures."]}}